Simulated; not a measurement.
{"material": "amorphous C₈₃Si₁₇ at 2.318 g/cm³", "nominal_atomic_percent": {"C": 83.0, "Si": 17.0}, "how_its_cells_were_made": "Learned potentials (NEPs) cooled 6 melts of about 100 atoms (starting temperature 4200 to 4400 K) at 150 K/ps, at the stated density. Of several coolings of each, the amorphous one of lowest energy was annealed by the learned potential PET-MAD. The amorphous ones were 3 from NEP89. VASP, in r²SCAN+rVV10 without spin, then relaxed each glass's atoms at 0 K. Springs hindered gas molecules from forming while it was hot. The density is an input. So fast a quench leaves far more dangling bonds than a real film has, and the composition may really crystallise or unmix.", "cell": "Number 2 of 3. One cell's values scatter about the glass's.", "atoms_in_the_cell": {"C": 83, "Si": 17}, "structure": {"method": "A learned potential's quench, last relaxed in r²SCAN+rVV10 by our DFT code.", "cubic_cell_side_angstrom": 10.184, "positions_angstrom": {"C": [[9.95, 7.2, 8.76], [3.22, 0.82, 5.01], [3.36, 7.2, 9.83], [4.36, 7.85, 6.58], [3.04, 5.38, 1.41], [8.43, 1.82, 9.54], [6.32, 0.7, 10.06], [1.93, 1.59, 7.06], [7.34, 3.39, 4.57], [10.17, 0.61, 8.22], [8.97, 5.48, 6.89], [7.8, 8.82, 7.39], [3.81, 8.75, 5.58], [5.03, 6.64, 6.05], [2.81, 2.74, 6.37], [2.42, 4.72, 4.69], [0.99, 0.19, 2.32], [9.92, 0.24, 1.7], [0.25, 7.55, 1.35], [0.12, 2.68, 4.88], [0.64, 9.56, 8.5], [0.61, 1.69, 7.53], [2.56, 0.38, 3.92], [2.78, 9.28, 3.41], [0.57, 6.59, 4.68], [3.33, 2.19, 5.14], [3.16, 4.05, 3.62], [5.86, 3.64, 6.78], [10.11, 8.53, 9.27], [1.89, 6.43, 7.22], [7.1, 1.88, 10.05], [9.96, 2.88, 7.26], [1.44, 1.04, 3.34], [5.92, 8.45, 9.42], [3.73, 8.47, 4.19], [9.44, 4.96, 8.18], [2.47, 0.24, 7.13], [8.96, 4.61, 5.76], [9.74, 3.38, 5.96], [0.73, 1.99, 4.07], [8.79, 0.72, 8.73], [6.79, 9.7, 9.45], [7.51, 2.34, 3.69], [9.75, 5.84, 9.25], [8.44, 2.26, 2.57], [3.92, 2.37, 0.3], [1.82, 9.15, 2.38], [7.9, 9.78, 8.57], [5.12, 7.39, 2.25], [8.92, 4.62, 3.04], [1.43, 7.89, 1.93], [9.55, 5.85, 2.72], [8.13, 4.63, 4.4], [9.54, 3.59, 8.41], [6.48, 2.99, 5.7], [1.72, 5.85, 4.22], [2.31, 5.09, 7.18], [9.96, 6.16, 1.45], [3.16, 5.86, 0.04], [9.26, 3.03, 9.71], [4.67, 7.5, 3.66], [6.06, 6.32, 2.04], [6.58, 4.35, 0.6], [6.64, 1.25, 4.15], [4.99, 0.97, 2.46], [3.27, 4.18, 2.12], [5.31, 6.62, 4.68], [4.17, 2.13, 2.74], [6.65, 3.16, 0.29], [3.68, 2.81, 3.94], [3.75, 2.9, 1.63], [1.94, 9.38, 7.91], [6.09, 0.41, 3.09], [8.78, 0.96, 2.18], [2.39, 4.19, 6.09], [9.35, 3.89, 0.68], [3.83, 3.02, 9.26], [9.72, 6.83, 3.8], [6.15, 1.56, 5.41], [9.75, 5.27, 0.39], [3.53, 10.11, 6.09], [8.94, 3.57, 2.07], [6.38, 5.73, 0.77]], "Si": [[2.28, 6.45, 2.62], [8.25, 7.98, 4.08], [9.08, 9.03, 5.98], [4.52, 2.57, 7.6], [7.6, 9.62, 2.4], [9.33, 8.91, 0.76], [4.65, 0.61, 0.67], [6.85, 6.06, 3.81], [6.55, 6.63, 9.3], [3.4, 4.74, 8.76], [5.22, 0.63, 6.7], [4.51, 8.35, 0.58], [8.34, 7.06, 7.76], [0.35, 7.13, 6.43], [5.41, 5.36, 7.41], [5.83, 8.78, 7.53], [2.88, 7.71, 8.04]]}}, "density": {"method": "It's an input.", "g_per_cm3": 2.32}, "pressure": {"method": "The static pressure at that density, in r²SCAN+rVV10 by our DFT code.", "known_error": "It was within 1.5 GPa of VASP's in 19 films. It depends on the quench, and isn't a prediction of a deposited film's stress.", "gpa": -2.9}, "thermal_conductivity": {"method": "Calculated by the harmonic theory of Allen and Feldman, in r²SCAN+rVV10 without spin, by our plane-wave PAW DFT code. That relaxed the cell's atoms again at its volume, to 0.003 eV/Å, and found its force constants by perturbation theory, at 500 eV and the k-point (¼, ¼, ¼). They were interpolated to 4×4×4 wavevectors. The long-ranged forces of the Born charges are left out in this cell, where the filled and empty levels at that k-point, which may be a defect's, lie within 0.5 eV, and the levels there are smeared by 0.05 eV. A mode's diffusivity sums its couplings to the others by the heat flux, and we gave that sum's delta function a Gaussian's standard deviation of 2.2 meV, which is four spacings of the lower half of the modes. The modes have Bose–Einstein statistics, and the structure is frozen at every temperature. Anharmonicity, the long free paths of sound waves, any electrons' heat and a film's interfaces are left out.", "known_error": "It failed its check, and can read far too low. For 17 films of silicon nitride, silicon and carbon at room temperature, it gave a median 0.7 of the measured value, and 0.4 to 1.0 for eight in ten. It told them apart no better than one constant does. Hydrogenated silicon came out at a third of the measured value, and a bulk diamond-like carbon at under a tenth. Three carbon films read 0.8 to 1.5 at room temperature, and 0.4 to 0.9 at 100 K.", "cautions": ["Some of these results are doubtful; see the notes after them."], "at_300_k_w_per_m_k": 1.29, "along_x_y_and_z_at_300_k_w_per_m_k": [0.866, 1.62, 1.37], "by_temperature_w_per_m_k": {"100 K": 0.435, "150 K": 0.724, "200 K": 0.959, "250 K": 1.14, "300 K": 1.29, "400 K": 1.48, "500 K": 1.61, "600 K": 1.69}, "notes_on_the_results": {"cautions": ["In this cell, halving or doubling the Gaussian changes the value at 100 K by 13%."]}}, "notes_on_the_results": {"remarks": ["3 of the 6 melts ended with crystallites or stacked layers, and are left out."]}, "run_times": ["r²SCAN+rVV10 relaxation, perturbation theory and Allen–Feldman sums in our DFT code (100 atoms): 395 s on 16 vCPUs (AMD EPYC)."]}